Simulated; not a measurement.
{"formula": "CoPd2", "space_group": "Immm", "property": "phonon spectrum", "method": {"name": "harmonic phonons by finite displacements in r²SCAN", "program": "The DFT code for the forces and phonopy 4.13 for the interpolation, with our own scripts for the force constants and sums", "known_error": "In our tests on crystals that r²SCAN makes magnetic metals, the highest optical frequency at Γ, without any longitudinal shift, was typically 4% from the measured one and at worst 19% (12 crystals), but it gave a stable ferromagnet (hcp Co) a large imaginary mode in two programs."}, "notes": ["The force constants are from frozen waves at 18 distinct wavevectors, on a superlattice that is at least 10 Å across. The softest waves were calculated again with more k-points.", "The electrons are smeared by 0.15 eV, which weakens any anomaly that comes from the Fermi surface.", "The sums over the modes are given whether or not the crystal survives to each temperature, and leave out anharmonicity, thermal expansion, the electrons' part and the spins' part.", "The k-points can move a metal's low modes far: in our tests a denser mesh raised one by half in one metal, and made a large imaginary one real in another.", "An instability that the Fermi surface causes between the calculated wavevectors could be missed, as could a weak one to a uniform strain.", "The Debye temperature is that of a Debye spectrum with the same mean frequency, and can lie far from the usual one, which rests on the sound waves.", "The dispersion's lines are in the reciprocal axes of the conventional cell, and run from Γ up to the wave that doubles the primitive cell. A point with * is interpolated, which is least sure for the lowest branches, and can make a real mode imaginary.", "Wavevectors q are in the reciprocal axes of the conventional cell.", "The remaining notes are on the crystal's structure and ground state.", "r²SCAN puts the magnetic metals Cr, Fe and Co too low in energy beside many of their compounds, so one that has been made can seem unstable, most of all where that element is among its competing phases.", "r²SCAN can give a metal moments that are too large, or that the real one lacks, and can choose the wrong order."], "caution": "The crystal's structure or ground state is in some doubt; see the notes after the results.", "structure": {"cell": {"a": 2.7, "b": 3.754, "c": 8.209}, "sites": [["Co", "2a", 0, 0, 0], ["Pd", "4i", 0, 0, 0.3388]], "relaxed_in": "r²SCAN", "starting_structure": "a calculated one, made by putting other elements into a structure from the Materials Project or the Crystallography Open Database and relaxing it with the learned potential PET-OMat"}, "values": {"has_imaginary_modes": false, "highest_frequency_cm-1": 238, "optical_frequencies_at_gamma_cm-1": [124, 139, 183, 183, 204, 219], "frequencies_at_zone_boundary_cm-1": {"q = (0, 0, 1)": [23, 92, 102, 143, 152, 152, 183, 184, 224], "q = (0, 1/2, 1/2)": [84, 93, 98, 104, 126, 160, 183, 204, 238], "q = (1/2, 1/2, 0)": [101, 116, 121, 163, 179, 190, 196, 219, 235], "q = (1/2, 0, 1/2)": [112, 138, 144, 157, 167, 182, 199, 218, 230]}, "dispersion_cm-1": {"(ζ, 0, 0)": {"ζ = 0": [0, 0, 0, 124, 139, 183, 183, 204, 219], "ζ = 1/4*": [49, 84, 143, 161, 164, 171, 193, 198, 219], "ζ = 1/2": [104, 142, 143, 155, 166, 181, 203, 217, 229], "ζ = 3/4*": [107, 116, 133, 146, 159, 182, 182, 202, 204], "ζ = 1": [23, 92, 102, 143, 152, 152, 183, 184, 224]}, "(0, ζ, 0)": {"ζ = 0": [0, 0, 0, 124, 139, 183, 183, 204, 219], "ζ = 1/4*": [60, 62, 96, 117, 137, 140, 184, 209, 234], "ζ = 1/2": [65, 97, 105, 126, 127, 131, 189, 209, 235], "ζ = 3/4*": [57, 65, 104, 119, 142, 161, 188, 208, 218], "ζ = 1": [23, 92, 102, 143, 152, 152, 183, 184, 224]}, "(0, 0, ζ)": {"ζ = 0": [0, 0, 0, 124, 139, 183, 183, 204, 219], "ζ = 1/4*": [14, 30, 48, 120, 142, 176, 185, 208, 217], "ζ = 1/2": [23, 59, 93, 112, 147, 164, 188, 210, 216], "ζ = 3/4*": [25, 82, 105, 131, 150, 151, 186, 196, 221], "ζ = 1": [23, 92, 102, 143, 152, 152, 183, 184, 224]}}, "density_of_states": {"bin_width_cm-1": 20, "percent_of_modes": [0, 1, 2, 5, 6, 11, 12, 14, 14, 11, 16, 8]}, "mean_frequency_cm-1": 155, "mean_frequency_by_element_cm-1": {"Co": 165, "Pd": 151}, "debye_temperature_of_the_mean_frequency_K": 298, "widest_gap_cm-1": 0, "zero_point_energy_meV_per_atom": 28.9, "vibrational_free_energy_meV_per_atom": {"50 K": 28, "100 K": 25, "200 K": 6, "298 K": -25, "600 K": -162, "1000 K": -402}, "vibrational_entropy_J_per_K_mol_atoms": {"50 K": 3.0, "100 K": 11.3, "200 K": 25.1, "298 K": 34.3, "600 K": 51.2, "1000 K": 63.9}, "isochoric_heat_capacity_J_per_K_mol_atoms": {"50 K": 7.1, "100 K": 16.6, "200 K": 22.3, "298 K": 23.7, "600 K": 24.6, "1000 K": 24.8}, "isochoric_specific_heat_at_298_K_J_per_g_K": 0.262, "mean_on_site_force_constant_N_per_m": {"Co": 99, "Pd": 159}, "rms_displacement_along_one_axis_at_298_K_Å": {"Co": 0.081, "Pd": 0.075}, "rms_displacement_along_one_axis_at_0_K_Å": {"Co": 0.043, "Pd": 0.035}, "rms_displacement_by_axis_at_298_K_Å": {"Co": {"a": 0.087, "b": 0.073, "c": 0.084}, "Pd": {"a": 0.072, "b": 0.079, "c": 0.075}}}, "ground_state": {"method": "r²SCAN", "program": "dft", "energy_above_hull_meV_per_atom": 32, "magnetic_order": "ferromagnetic"}, "notes_on_the_results": {"notes": ["The zone's boundary is listed only where a wave doubles the cell. The softest mode there has 100% of its kinetic energy on Pd, and moves the atoms mostly along a. Pd moves furthest.", "The spectrum has no gap wider than 6 cm⁻¹.", "The forces are those of its calculated ferromagnetic order at 0 K.", "The remaining notes are on the crystal's structure and ground state.", "The crystal lies 32 meV per atom above another structure of this formula, one from Alexandria in space group I4/mmm."]}, "run_times": {"this_property": ["r²SCAN single point (3 atoms, 4,096 k-points, spin-polarised): 66 s on 4 vCPUs (Intel Xeon).", "r²SCAN single point, 62 runs (spin-polarised): from 36 s (3 atoms, 9,216 k-points) to 15 min (12 atoms, 1,024 k-points) on 16 vCPUs (Intel Xeon), summing to 6.4 h.", "phonopy, phonon spectrum and thermal properties from given force constants (3 atoms): 1 s on 4 vCPUs (AMD EPYC).", "phonopy, phonon density of states from given force constants (3 atoms): 1 s on 4 vCPUs (AMD EPYC).", "phonopy, phonon dispersion from given force constants (3 atoms): 1 s on 4 vCPUs (AMD EPYC).", "Together these used 103 vCPU-hours."]}}